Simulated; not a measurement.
{"formula": "Hg2Sn3S8", "space_group": "C2/m", "property": "one free layer's structure and bands, and the energy to peel it off the crystal", "method": {"name": "r²SCAN+rVV10, with HSE06 for the gap that is marked so", "program": "dft", "known_error": "In our tests its exfoliation energies lay within the wide scatter of measurements for three crystals and 35% under the one measurement for a fourth, the gaps of 11 monolayers were on average a fifth narrower than tunnelling spectra give on a substrate (which itself narrows them), and the ionisation energies of three dichalcogenides were within 0.15 eV of the usual values on a substrate, so that with the narrow gaps their affinities came out 0.4 to 0.6 eV too large, while wide-gap BN's ionisation energy was 1.5 eV too small. Those tests were all without HSE06."}, "notes": ["X lies along the layer's a, and Y along its b.", "The layer's other figures leave out spin–orbit coupling.", "The layer was relaxed with about 14 Å of vacuum between its images, keeping its symmetry, and wasn't tested for distortions or unstable vibrations. Its cell is converged to about 0.3% by its stress, with any steps made between relaxations in fixed cells.", "The space group and the ground state are the bulk crystal's, as are the sizes of the errors in the later notes, though their warnings about the method hold for the layer too.", "The remaining notes are on the crystal's structure and ground state.", "Without spin–orbit coupling, a narrow gap in r²SCAN+rVV10 of a compound of Sb, Te, Hg or Tl can be too wide as well as too narrow."], "caution": "Some of these results are doubtful; see the notes after them.", "values": {"exfoliation_energy_meV_per_Å2": 22.7, "exfoliation_energy_meV_per_atom": 86, "layer_band_gap_eV": 1.66, "layer_gap_is_direct": null, "layer_least_direct_gap_eV": 1.67, "layer_least_direct_gap_at": "Γ", "layer_band_gap_hse06_eV": 2.15, "layer_band_gap_with_spin_orbit_eV": 1.66, "layer_ionisation_energy_eV": 6.36, "layer_electron_affinity_eV": 4.7, "layer_magnetic_order": "none", "layer_thickness_between_outermost_nuclei_Å": 3.15, "layer_strain_when_freed_percent": {"least": -0.6, "greatest": -0.4}, "layer_spacing_in_the_crystal_Å": 6.08, "shortest_contact_between_layers_Å": 3.01}, "structure": {"free_layer": {"layer_group_in_its_standard_setting": "p2/m11", "cell": {"a": 6.486, "b": 7.542, "gamma": 90.0}, "columns": ["element", "x", "y", "height_Å"], "atoms": [["Hg", 0.9954, 0.5, -1.529], ["Hg", 0.0046, 0.5, 1.529], ["Sn", 0.0, 0.0, 0.0], ["Sn", 0.5, 0.2483, 0.0], ["Sn", 0.5, 0.7517, 0.0], ["S", 0.6179, 0.5, -1.575], ["S", 0.1858, 0.2206, -1.543], ["S", 0.1858, 0.7794, -1.543], ["S", 0.673, 0.0, -1.431], ["S", 0.327, 0.0, 1.431], ["S", 0.8142, 0.2206, 1.543], ["S", 0.8142, 0.7794, 1.543], ["S", 0.3821, 0.5, 1.575]], "relaxed_in": "r²SCAN+rVV10"}, "bulk_crystal": {"cell": {"a": 12.997, "b": 7.586, "c": 6.511, "beta": 110.62}, "sites": [["Hg", "4i", 0.3652, 0, 0.9049], ["Sn", "2a", 0, 0, 0], ["Sn", "4h", 0, 0.2539, 0.5], ["S", "4i", 0.1179, 0, 0.7526], ["S", "4i", 0.3713, 0, 0.2889], ["S", "8j", 0.124, 0.2192, 0.2745]], "relaxed_in": "r²SCAN+rVV10", "starting_structure": "a calculated one from the Alexandria database"}}, "ground_state": {"method": "r²SCAN+rVV10", "program": "dft", "energy_above_hull_meV_per_atom": 29, "magnetic_order": "none"}, "notes_on_the_results": {"notes": ["The layer's gap comes out indirect, with its valence top at a point 0.2 of the way from Γ to X and its conduction bottom at Γ, but by under 0.1 eV, too little for the method to settle.", "In HSE06, by the DFT code, at the same positions and without spin–orbit coupling, the layer's gap is 2.15 eV, direct or nearly so. The crystal's gap in HSE06 is 1.50 eV.", "In the DFT code's r²SCAN+rVV10, the layer's gap is 1.66 eV with spin–orbit coupling and 1.66 eV without.", "The shortest contact between the crystal's layers is Hg–S, which may be partly a chemical bond, unlike those in the van der Waals crystals of our tests."]}, "run_times": {"this_property": ["r²SCAN+rVV10 single point, 8 runs (13 atoms): from 9 s to 27 s (both of those: 60 k-points) on 4 vCPUs, summing to 1.9 min.", "r²SCAN+rVV10 single point, 3 runs (13 atoms, 60 k-points): 4 to 11 s each on 16 vCPUs, summing to 24 s.", "r²SCAN+rVV10 relaxation in a fixed cell, 4 runs (13 atoms, 12 k-points, cell with vacuum): from 12 s (6 steps) to 23 s (8 steps) on 16 vCPUs (Intel Xeon), summing to 67 s.", "r²SCAN+rVV10 single point with band energies, 4 runs (13 atoms, 12 k-points, cell with vacuum): from 12 s (bands at 21 k-points) to 32 s (bands at 56 k-points) on 16 vCPUs (Intel Xeon), summing to 80 s.", "HSE06 single point with band energies (13 atoms, 12 k-points, bands at 2 k-points, cell with vacuum): 23 s on 32 vCPUs (Intel Xeon).", "HSE06 single point with band energies (13 atoms, 60 k-points, bands at 5 k-points): 16 s on 16 vCPUs (AMD EPYC).", "r²SCAN+rVV10+SOC single point with band energies (13 atoms, 8 k-points, bands at 15 k-points, cell with vacuum): 28 s on 16 vCPUs (Intel Xeon).", "Together these used 77 vCPU-minutes."]}}